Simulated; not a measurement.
{"film": "amorphous In–Ga–Zn oxide (In:Ga:Zn = 2:1:2)", "defect": "one H in an oxygen vacancy", "series": "Single H atoms in oxygen vacancies in amorphous In–Ga–Zn oxide (In:Ga:Zn = 2:1:2), from site to site", "method": "Plane-wave PAW DFT in our DFT code, at the one k-point (¼, ¼, ¼) and at the film's own fixed lattice. r²SCAN found the structures, with the middle of a smooth cutoff at 330 eV in the searches and then at 540 eV. HSE06, DD-PBE0 and HISS are single points at those structures, at 510 eV. DD-PBE0 has 1/ε∞ = 0.265 of exact exchange, by the film's calculated ε∞, and HISS is a double range-separated hybrid. An even number of electrons was relaxed without spin, and then tested for a lower magnetic state in r²SCAN, but in the hybrids only at saddles with a narrow gap. \"HSE06, relaxed\" is no single point, but has each structure converged again in HSE06. At each charge DFT relaxed starting structures about the site, and for a full shell that stayed there a learned potential proposed more. The lowest form at the site was taken, which needn't be the lowest in the cell. Where hops were searched, it then settled, step by step, into any lower minimum that it reaches with its electrons kept, either over less than 0.2 eV or, if that minimum is no hop away, by a way no higher than its lowest hop. Values are for the settled form unless they say otherwise. Only forms with the H on metal were searched, and a hydroxyl beside trapped electrons may lie lower. Further electrons count as the defect's if a metal within 4.2 Å of the H has a good share of them, so their trap may be a new bond beside it. Some starts at −1 moved metals or an O by 1 to 3 Å to make room for one, and how fast such a form arises is unknown. The learned potential followed up only the first round of those starts, and only where that gave a new or lower form. A formation energy has the Fermi level at the conduction edge, counts O from ½O₂ and H from ½H₂ at rest, and has Kumagai and Oba's correction for a charge's images. A level (q/q′) is the Fermi level at which those charges tie. Levels are counted from the same method's conduction edge in the perfect cell, with its atoms at rest, so a negative one is in the gap and a positive one in the band. That edge is at Γ, from a 2×2×2 mesh. Electrons that spread over more than a quarter of the atoms are the band's, and give no value. Atoms' shares and charges, lengths and harmonic wavenumbers are r²SCAN's. A free energy adds the ideal gas and three modes for each atom that comes or goes, and no other change in the film's vibrations or edges. To see whether the glass itself had relaxed, each full shell's form was undone, with any missing O put back in the best of up to 25 holes. A form one hop away wasn't, and may include such a gain. It's the end of one of the lowest few hops, and others may end lower. In, Ga and Zn count as bonded to O within 2.65, 2.35 and 2.5 Å, and to H within 2.45, 2.2 and 2.25. A bond to O is broken or made if it passes that by 0.15 Å on both sides. Coordinates are in Å from the O, the vacant site, the H or the middle of two H.", "film's_making": "The film is modelled by 7 cubic, periodic and stoichiometric cells of 161 atoms, with no surface and no hydrogen of their own. A learned potential cooled each from a melt, at 10 K/ps from 1,900 to 700 K, at no pressure. 1 more of this film's cells was dropped for beginning to crystallise. r²SCAN relaxed the cells to zero pressure, though a cube keeps a shear stress of about 1 GPa, and aged them: it put a vacancy (neutral, and +2) or a proton at each O, or a hydride beside each metal atom, relaxed, undid that and relaxed again, and kept any form that was over 0.04 eV lower with no O–O or metal–metal bond. A wider search can still find lower ones. A sputtered or ALD film isn't made so, and its structure may differ.", "known_errors": "At 34 sites r²SCAN's search was repeated with twice the effort and another seed. Of their 60 forms, 49 kept their energy within 0.05 eV. Seven came out lower, by up to 0.4 eV (about 30% of r²SCAN's gap), and four higher, by up to 0.75. Forms in five compositions were relaxed again in cells eight times as large, in r²SCAN at the lower cutoff and with no new search. Some bare vacancies then gave their electrons to the band, and fell by 0.4 to 1.5 eV (30% of r²SCAN's gap or more), so the small cell can hold forms that a film wouldn't. They were all three neutral ones whose filled level lay within 0.3 eV of the conduction edge, three of 13 from there to 0.7, and seven of nine at +1 within 0.6, but none of 13 deeper forms. With electrons kept at the defect, 39 levels moved by 0.05 eV (root mean square; 4% of that gap), and 81 formation energies by 0.06, but 20 others, in which more than five atoms move over 0.5 Å, by 0.18 (15%). At the same structures, 16 r²SCAN levels differed in VASP by 0.04 eV, and 40 formation energies by 0.07 (root mean squares; 3 and 5% of the gap). From each method's conduction edge, 29 levels lay on average 0.57 eV higher in r²SCAN than in the RPA with G₀W₀'s edge, and 0.40 higher in HSE06 (19 and 14% of G₀W₀'s gap). DD-PBE0's and HISS's differed from the RPA's by 2 and 5% of it (root mean squares), though their gaps are 17% wider. Those tests were made before starts that rearrange the film were added at −1. With about twice the starts, that form's energy then stayed within 0.05 eV at 11 of 16 sites, fell at two, by up to 0.7 eV (about half of r²SCAN's gap), and rose at three, by up to 0.5. In cells eight times as large, 20 forms with two electrons trapped beside one H were relaxed again too. Five of the nine whose filled level lay over r²SCAN's conduction edge or within 0.3 eV of it gave them to the band, but none of 11 deeper ones. With their electrons kept, their levels moved by 0.05 eV (root mean square; 3% of r²SCAN's gap). ", "lab_check": "We found no measured thermodynamic level or formation energy of this defect in an amorphous film, so those and their trends with composition are unchecked. In crystalline ZnO, r²SCAN makes H on an O site a shallow donor, as is observed. Five of hydrogen's harmonic wavenumbers in crystalline ZnO and In₂O₃ were 5.3% from measured ones in r²SCAN (root mean square, with the stretches' anharmonicity taken out), which just misses our bar of 5%. This defect's two were 8% low and 5% high. HSE06's gap of amorphous InGaZnO₄ is 21% under measured ones, and DD-PBE0's and HISS's are 8 to 9% over.", "cell": {"atoms": "In28 Ga14 Zn28 O91", "side_Å": 12.62, "film's_density_g/cm³": 6.03}, "site": "cell 3, site 116 (In3Ga), an O that was chosen at random, apart from its cell's others", "that_O_in_the_perfect_film": {"its_metals_(and_how_many_O_each_has)": "Ga at 1.82 Å (4 O), In at 2.17 Å (5 O), In at 2.27 Å (5 O), In at 2.31 Å (6 O)", "Bader_charge_e": -1.29, "electron's_potential_energy_over_the_mean_at_O_eV": -0.49, "atoms_within_3.5_Å_xyz": "O 0.00 0.00 0.00; Ga -1.13 0.16 -1.42; In 1.08 1.88 0.04; In 1.39 -1.77 0.26; In -0.82 -0.03 2.16; O 1.23 0.67 2.24; O 0.01 -2.04 1.83; O 2.23 1.15 -1.59; O -0.61 2.90 -0.60; O 1.48 -2.08 -1.74; O -2.89 0.58 -0.95; O -1.44 -1.40 -2.39; O -0.50 1.24 -2.84; O -2.21 1.59 1.59; O -2.67 -1.12 1.75"}, "cell's_gap_eV": {"r²SCAN": 1.2, "HSE06": 2.32, "DD-PBE0": 3.15, "HISS": 3.23, "HSE06, relaxed": 2.36}, "calculated_static_permittivity_in_the_correction": 13.2, "charges": [{"charge": "+1", "starting_structures": "28", "hydrogen_is": "H on metal", "hydrogen": [{"nearest_O_Å": 2.525, "its_metals": "Ga at 1.57 Å (3 O)", "Bader_charge_e": -0.45}], "from_the_chosen_site_Å": 0.26, "film's_change": {"furthest_move": "O by 0.39 Å"}, "atoms_within_3.5_Å_xyz": "H 0.00 0.00 0.00; Ga -0.94 0.21 -1.24; In -0.68 -0.01 2.37; O 1.30 0.72 2.04; In 1.35 2.22 0.19; In 1.71 -1.96 0.41; O 0.24 -1.98 1.90; O -2.72 0.60 -0.80; O -1.29 -1.35 -2.23; O -0.49 2.85 -0.49; O 2.37 1.15 -1.34; O 1.59 -1.95 -1.57; O -0.33 1.26 -2.70; O -2.03 1.57 1.73; O -2.45 -1.13 1.87; Ga -3.24 0.35 1.06", "H's_wavenumbers_cm⁻¹": [1873, 684, 648], "formation_energy_eV": {"r²SCAN": 3.26, "HSE06": 3.23, "DD-PBE0": 3.61, "HISS": 3.86, "HSE06, relaxed": 3.25}, "of_which_the_images'_correction_in_r²SCAN_eV": 0.11, "to_add_for_a_free_energy_eV": {"for its O, against 0.2 bar of O₂": {"100 °C": -0.4}, "for its H, against 0.05 bar of H₂": {"100 °C": 0.31, "250 °C": 0.43}, "note": "Those two gases can't be in equilibrium together. In H₂, water sets a far lower potential for O, which wasn't calculated."}}, {"charge": "0", "starting_structures": "10, of which 5 gave electrons to the conduction band", "hydrogen_is": "H on metal", "hydrogen": [{"nearest_O_Å": 2.638, "its_metals": "In at 1.91 Å (4 O), In at 1.93 Å (5 O)", "Bader_charge_e": -0.47}], "trapped_electrons": {"of_the_highest_filled_level": "Ga with 3 O has 37% (and gains 0.58 e)"}, "from_the_chosen_site_Å": 1.17, "film's_change": {"furthest_move": "O by 1.07 Å", "move_over_0.5_Å": "1 O and 1 Zn", "bonds_made": "1 In–O and 1 Zn–O"}, "trapped_electrons'_Kohn–Sham_level_eV": {"r²SCAN": 0.0, "HSE06": -0.47, "DD-PBE0": -1.24, "HISS": -1.08, "HSE06, relaxed": -0.56}, "formation_energy_eV": {"r²SCAN": 5.14, "HSE06": 4.99, "DD-PBE0": 5.02, "HISS": 5.37, "HSE06, relaxed": 4.97}}, {"charge": "−1", "starting_structures": "119, of which 85 gave electrons to the conduction band, 7 trapped their charge elsewhere in the film and 5 went to another place or bonding", "hydrogen_is": "H on metal", "hydrogen": [{"nearest_O_Å": 2.724, "its_metals": "Ga at 1.53 Å (3 O)", "Bader_charge_e": -0.44}], "trapped_electrons": {"of_the_highest_filled_level": "In with 4 O has 15% (and gains 0.55 e), In with 4 O has 13% (and gains 0.41 e)", "closest_of_those_metals": "In–In at 3.18 Å, against 3.42 in the perfect film"}, "from_the_chosen_site_Å": 0.49, "film's_change": {"furthest_move": "O by 1.17 Å", "move_over_0.5_Å": "2 O and 1 Zn", "bonds_broken": "1 Zn–O", "bonds_made": "1 In–O and 2 Zn–O"}, "atoms_within_3.5_Å_xyz": "H 0.00 0.00 0.00; Ga -0.90 0.36 -1.19; In 1.76 -1.78 0.65; In -0.30 0.50 2.58; In 1.22 2.35 0.48; O 0.30 -1.68 2.12; O 1.63 -1.80 -1.35; O -1.18 -1.10 -2.32; O -2.66 0.75 -0.64; O 2.33 1.31 -1.10; O -0.38 1.54 -2.57; O -0.54 3.13 -0.31; O -2.38 -1.06 2.03; Ga -3.08 0.45 1.22; O -2.07 1.79 1.95; Zn -1.40 -2.74 1.43", "H's_wavenumbers_cm⁻¹": [1981, 636, 546], "trapped_electrons'_Kohn–Sham_level_eV": {"r²SCAN": 0.31, "HSE06": -0.05, "DD-PBE0": -0.75, "HISS": -0.36}, "formation_energy_eV": {"r²SCAN": 5.28, "HSE06": 4.93, "DD-PBE0": 4.64, "HISS": 5.06}, "of_which_the_images'_correction_in_r²SCAN_eV": 0.08, "to_add_for_a_free_energy_eV": {"for its O, against 0.2 bar of O₂": {"100 °C": -0.4}, "for its H, against 0.05 bar of H₂": {"100 °C": 0.31}, "note": "Those two gases can't be in equilibrium together. In H₂, water sets a far lower potential for O, which wasn't calculated."}}], "level_(+1/−1)_from_the_conduction_edge_eV": {"r²SCAN": 1.01, "HSE06": 0.85, "DD-PBE0": 0.52, "HISS": 0.6}, "stable_charge_at_the_conduction_edge,_before_any_hop": {"r²SCAN": "+1", "HSE06": "+1", "DD-PBE0": "+1", "HISS": "+1"}, "those_methods_agree_on_it": true, "formation_energy_of_this_site's_vacancy_with_no_H,_before_any_settling_elsewhere,_by_charge_eV": {"+2": {"r²SCAN": 3.63, "HSE06": 3.75, "DD-PBE0": 4.5, "HISS": 4.83, "HSE06, relaxed": 3.8}, "0": {"r²SCAN": 3.95, "HSE06": 3.73, "DD-PBE0": 3.78, "HISS": 4.23, "HSE06, relaxed": 3.73}}, "energy_of_filling_it_from_H₂,_for_each_H,_with_electrons_at_the_conduction_edge_eV": {"from charge 0 to +1": {"r²SCAN": -0.7, "HSE06": -0.51, "DD-PBE0": -0.18, "HISS": -0.37, "HSE06, relaxed": -0.47}, "from charge +2 to +1": {"r²SCAN": -0.37, "HSE06": -0.52, "DD-PBE0": -0.89, "HISS": -0.97, "HSE06, relaxed": -0.55}}, "notes": ["At charge 0, in r²SCAN, HSE06 and relaxed HSE06, the highest filled level lies over the conduction edge or within 0.6 eV of it, so in a larger cell the band may take its electrons.", "At charge −1, in r²SCAN and HSE06, the highest filled level lies over the conduction edge or within 0.3 eV of it, so in a larger cell the band may take its electrons.", "At charge −1, relaxing in HSE06 led to another structure, with a move of 0.7 Å, so that has no value.", "At charge −1, a start whose charge was trapped further off, and so doesn't count as this defect's, lay 1.2 eV lower in the search."], "note_on_the_runs": "A run of rough relaxations has up to four, with the time of all and the steps of the longest.", "run_times": ["rough r²SCAN relaxations of a search, in our DFT code, 14 runs (161 atoms): 42 to 330 s each on 8 vCPUs (AMD EPYC).", "relaxations with a learned potential, and not DFT, 2 runs (161 atoms): 6 to 7 s each on one shared H100.", "rough r²SCAN relaxations of a search, in our DFT code, 41 runs (161 atoms): 84 to 1,924 s each on 4 vCPUs (AMD EPYC, AMD EPYC 9755, Intel Xeon).", "r²SCAN relaxation and single point, in our DFT code, 6 runs (161 atoms): 195 to 546 s each on 8 vCPUs (AMD EPYC, AMD EPYC 9755, Intel Xeon).", "single points in HSE06, DD-PBE0, HISS, with the search for lower states, in our DFT code, 3 runs (161 atoms): 50 to 98 s each on one H100.", "HSE06 relaxation and single point, in our DFT code, 3 runs (161 atoms): 34 to 45 s each on one H100.", "single points in HSE06, DD-PBE0, HISS, with the search for lower states, in our DFT code, 2 runs (161 atoms): 35 to 58 s each on one H200.", "HSE06 relaxation and single point, in our DFT code, 2 runs (161 atoms): 19 to 21 s each on one H200.", "r²SCAN force constants by finite differences, in our DFT code, 3 runs (161 atoms): 203 to 274 s each on 8 vCPUs (AMD EPYC, AMD EPYC 9755).", "the molecule O₂ in each method, in our DFT code (2 atoms): 48 s on one H200.", "the molecule H₂ in each method, in our DFT code (2 atoms): 104 s on one H200.", "single points in r²SCAN, HSE06, DD-PBE0, HISS, with the search for lower states, in our DFT code (161 atoms): 119 s on one H200.", "single points in HSE06, with the search for lower states, in our DFT code (161 atoms): 34 s on one H200."]}